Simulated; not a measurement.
{"formula": "HfTiN", "space_group": "Cmmm", "property": "band gap", "method": {"name": "HSE06, without phonons or spin–orbit coupling", "program": "dft", "known_error": "In our tests HSE06 closed several narrow gaps, of up to 0.3 eV, and an optical one of 0.75 eV. A zero can also be false where the real crystal has a lower symmetry."}, "notes": ["The calculation keeps the crystal's symmetry, so it could miss a gap that needs orbitals or charges to order, or atoms to pair."], "values": {"band_gap_eV": 0.0}, "structure": {"cell": {"a": 7.005, "b": 7.522, "c": 3.144}, "sites": [["Hf", "4i", 0, 0.2916, 0], ["Ti", "4h", 0.1986, 0, 0.5], ["N", "2a", 0, 0, 0], ["N", "2c", 0.5, 0, 0.5]], "relaxed_in": "r²SCAN", "starting_structure": "a calculated one from the Open Quantum Materials Database"}, "ground_state": {"method": "r²SCAN", "program": "dft", "energy_above_hull_meV_per_atom": 19, "band_gap_eV": 0.0, "band_gap_with_spin_orbit_eV": 0.0, "magnetic_order": "none"}, "run_times": {"this_property": ["HSE06 single point with band energies (6 atoms, 216 k-points, bands at 10 k-points): 2.7 min on 16 vCPUs (AMD EPYC).", "HSE06 single point (6 atoms, 216 k-points): 22 s on 16 vCPUs (AMD EPYC).", "Together these used 49 vCPU-minutes."]}}